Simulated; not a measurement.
{"formula": "Pd(IO3)2", "space_group": "Pbca", "property": "relaxed structure and ground state", "method": {"name": "B3LYP", "program": "dft", "in_general": "The crystal is relaxed with density functional theory in a plane-wave PAW code, using B3LYP, a hybrid functional that was fitted to molecules, with a fifth of exact exchange, with spin. DFT starts from a learned potential's guess (PET-MAD or PET-OMat) where that lies near the starting structure, and from the starting structure too where the guess goes far. A few collinear magnetic orders are tried wherever a moment survives, and the relaxation keeps the starting symmetry unless such an order lowers it. All this is at 0 K, for perfectly ordered crystals, without zero-point energy, spin–orbit coupling, a Hubbard U or long-range dispersion forces. Here r²SCAN relaxes each crystal first and searches its magnetic orders. B3LYP then relaxes it again on a coarser k-mesh, and its energy is corrected to the usual mesh by the change that r²SCAN shows between the two. In HSE06, where we tested it, that leaves an error of about 2 meV per atom in an insulator, and up to 20 in a metal. Where both functionals give a crystal no moments and a gap of over 0.15 eV, and r²SCAN shows that the coarser mesh displaces its structure, that is corrected in the same way."}, "caution": "Some of these results are doubtful; see the notes after them.", "values": {"volume_Å3_per_atom": 17.85, "density_g_per_cm3": 4.71, "formation_energy_eV_per_atom": -0.211, "band_gap_eV": 3.36, "least_direct_gap_eV": 3.48, "magnetic_order": "none"}, "structure": {"cell": {"a": 6.536, "b": 6.771, "c": 14.525}, "sites": [["Pd", "4a", 0, 0, 0], ["I", "8c", 0.08, 0.0997, 0.3565], ["O", "8c", 0.0645, 0.6835, 0.6055], ["O", "8c", 0.2017, 0.0265, 0.465], ["O", "8c", 0.2113, 0.7149, 0.2964]], "relaxed_in": "B3LYP", "starting_structure": "a measured one from the Crystallography Open Database", "before_relaxation": {"space_group": "Pbca", "cell": {"a": 5.839, "b": 6.037, "c": 15.071}, "sites": [["Pd", "4a", 0, 0, 0], ["I", "8c", 0.0369, 0.0905, 0.3486], ["O", "8c", 0.1213, 0.6716, 0.6045], ["O", "8c", 0.1838, 0.0044, 0.448], ["O", "8c", 0.2449, 0.7341, 0.2859]]}}, "measured": ["Measured at an unlisted temperature: a = 5.839 Å, b = 6.037 Å and c = 15.071 Å (Sun et al., Inorganic Chemistry, 2010; COD 4316838). The relaxed volume is 21.0% larger. In the measured cell, the relaxed fractional coordinates put the farthest atom 0.34 Å from its measured place."], "notes_on_the_results": {"notes": ["Relaxed Pd(IO₃)₂: space group Pbca, 36 atoms in the primitive cell, 17.85 Å³ per atom, 4.71 g/cm³", "Neighbours: Pd has 4 O at 2.02 Å [PdO₄ square, angles 86 to 94°]. I has 3 O (1 at 1.80 and 2 at 1.83 Å) [IO₃ trigonal pyramid]. O1 has 1 I at 1.83 Å and 1 Pd at 2.02 Å (I–O–Pd 128°). O2 has 1 I at 1.83 Å and 1 Pd at 2.02 Å (I–O–Pd 131°). O3 has 1 I at 1.80 Å.", "The strongest bonds, judged by their lengths, form layers, and the shortest contact between those is O–O at 3.01 Å.", "Formation energy: −0.211 eV per atom, from fcc Pd (space group Fm-3m, ferromagnetic in the lowest state that our search found in B3LYP, unlike the real metal), solid I₂ (space group Cmce) and O₂ molecules.", "Magnetism: no moments.", "r²SCAN had relaxed the crystal to 15.21 Å³ per atom.", "Band gap (B3LYP): 3.36 eV, indirect, from the zone-boundary point k = (0.5, 0.5, 0.5) to a point near k = (0, 0.27, 0). The least direct gap is 3.48 eV, at a point near k = (0, 0.27, 0). On this structure r²SCAN's gap is 1.56 eV, and its least direct gap is 1.66 eV. Here k is in the reciprocal axes of the conventional cell."], "on_the_method": {"caveats": ["Its layers, chains or molecules are all but unbound in this functional, so its volume probably depends on where the relaxation stopped."]}}, "run_times": {"this_calculation": ["The learned potential PET-MAD, first guess at the structure, which DFT may not use (36 atoms): 17 s on 4 vCPUs (Intel Xeon).", "r²SCAN single point, 2 runs (36 atoms): 19 s (8 k-points) and 2.1 min (18 k-points, spin-polarised) on 4 vCPUs.", "r²SCAN single point (36 atoms, 64 k-points): 15 s on 16 vCPUs (AMD EPYC).", "r²SCAN relaxation, 2 runs (36 atoms): 14 s (72 k-points, 2 steps) and 20 s (18 k-points, 11 steps) on 16 vCPUs (AMD EPYC).", "B3LYP relaxation, 2 runs (36 atoms): 62 s (8 k-points, 2 steps) and 8.3 min (12 k-points, 11 steps) on 16 vCPUs (AMD EPYC).", "r²SCAN single point with band energies, 2 runs (36 atoms, 18 k-points): 14 s (bands at 24 k-points) and 16 s (bands at 49 k-points) on 16 vCPUs (AMD EPYC).", "B3LYP single point with band energies (36 atoms, 18 k-points, bands at 3 k-points): 45 s on 32 vCPUs (AMD EPYC).", "Together these used 3.4 vCPU-hours."]}}